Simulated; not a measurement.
{"formula": "Na2LiCuF6", "space_group": "P2_1/c", "property": "Bader charges", "method": {"name": "r²SCAN, with Bader's analysis of the density", "program": "our DFT code", "known_error": "In our tests on over 100 crystals, our DFT code's and VASP's mean charges of an element differed by 0.01 e in the median, and by about 0.3 e at most, in perchlorates, where our DFT code's match a calculation with all the electrons."}, "notes": ["A Bader charge is not an oxidation state: in a salt it's usually smaller, and in an alloy it also counts how the atoms share the space.", "Our own script averages the atoms' charges, and gives any maximum of the density on a bond between two like atoms of a non-metal or metalloid to those atoms.", "The remaining notes are on the crystal's structure and ground state.", "r²SCAN can choose the wrong magnetic order, or give one to a crystal that really has none."], "caution": "The crystal's structure or ground state is in some doubt; see the notes after the results.", "values": {"mean_charges_e": {"Na": 0.91, "Li": 0.92, "Cu": 1.74, "F": -0.75}, "mean_basin_volumes_Å3": {"Na": 8.0, "Li": 2.9, "Cu": 6.9, "F": 13.6}}, "structure": {"cell": {"a": 5.264, "b": 5.431, "c": 9.151, "beta": 124.93}, "sites": [["Na", "4e", 0.2345, 0.057, 0.7492], ["Li", "2a", 0, 0, 0], ["Cu", "2d", 0.5, 0, 0.5], ["F", "4e", 0.1644, 0.1955, 0.4541], ["F", "4e", 0.26, 0.7132, 0.451], ["F", "4e", 0.3491, 0.0271, 0.2575]], "relaxed_in": "r²SCAN", "starting_structure": "a calculated one from the Alexandria database"}, "ground_state": {"method": "r²SCAN", "program": "our DFT code", "energy_above_hull_meV_per_atom": 0, "magnetic_order": "antiferromagnetic"}, "notes_on_the_results": {"notes": ["The remaining notes are on the crystal's structure and ground state.", "Without a U, the gap in r²SCAN of a compound with moments on an open d shell can be several times too narrow."]}, "run_times": {"this_property": ["Our DFT code, r²SCAN single point with Bader charges (40 atoms, 96 k-points, spin-polarised): 66 s on 16 vCPUs (AMD EPYC)."]}}